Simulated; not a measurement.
{"fragment": "Al(C2H5)3", "formula": "AlC6H15", "covered_by": "acac*, 2 in the cell, or 1.2 a nm²", "abbreviations": {"acac": "acetylacetonate, C5H7O2"}, "face": "NiAl(110)", "about": "Part of a network of reactions for the thermal atomic layer deposition of NiAl on itself. The slab was cut from the crystal at rev-vdW-DF2's lattice (a = 2.881 Å), and is 6.2 Å thick, with its lowest 50% of atoms held and Al and Ni outermost. In rev-vdW-DF2 it had the lowest surface energy of 8 endings of 5 low-index faces that aren't polar, each in its smallest cell, at chemical potentials midway between those of the film's equilibria with its two neighbouring solids. In rev-vdW-DF2's tests of this slab with Cl, CO and an adatom, a finer k-mesh than the energies' moved an energy of adsorption by up to 0.02 eV (1.2%), a wider cell (where the site was the same) by 0.01 eV (1.1%), and more held layers by 0.04 eV (2.9%), where the percentages are of those energies' mean size.", "method": "Plane-wave PAW DFT in our DFT code. rev-vdW-DF2 made the structures and vibrations, from starts that learned potentials proposed, and r²SCAN+rVV10, optB88-vdW and RPBE are single points on those structures. optB88-vdW is close kin to rev-vdW-DF2, so their agreement shows little. RPBE has no dispersion, so it binds large fragments too weakly, to the slab and to each other. A star marks what is adsorbed. Energies are electronic, with no zero-point energy unless they say so. PET-MAD ran with D3 dispersion. The slab is Al56Ni56, with its lowest 56 atoms held, in a cell of 1.64 nm² by 27.5 Å, with a dipole correction. Its k-mesh is 2×2 shifted for structures and 3×3 for energies, which are extrapolated from a Gaussian smearing of 0.2 eV. Each energy had a search for lower electronic states. rev-vdW-DF2's also tested for a magnet, and the other methods have spin only where it found one. In a bond or a structure the slab's atoms are marked (s) and the layer's (l), and z is from the slab's highest atom under the layer alone. Atoms count as bonded within 1.22 times the sum of their covalent radii plus 0.1 Å, and hollows of different stacking aren't told apart. Wavenumbers are with the slab held still, so by the reduced mass the stretch of a bond to one of its atoms is too low, by up to about half where that atom is much the lighter. The layer is held still too, so the stretch of a heavy atom's bond to one of its light atoms can be several times too low. The layer's copies are spectators, and whatever the equation names is added to them. Every structure has that same count, which stay whole on the slab but are arranged anew, and its energy is taken against the layer alone, as its own search arranged it, which needn't be the lowest way. What is added can squeeze the spectators into the rest of a small cell, which can cost more than on a wide face at this coverage. Only a metal atom that is added, bare or in a complex, may bond to spectators, and not if one of its ligands is their like. Any other bond to one counts as another species, and so as another step. Whether such a layer would form, or last at a process's temperature, isn't tested here.", "the_layer_alone_in_rev-vdW-DF2": {"copies_by_their_bonds": {"O to 1 Al (×2)": 2}}, "known_errors": ["Against 9 binding energies of H, O and small molecules on Ru, Rh and Ir, derived from measurements, the mean absolute error was 0.33 eV (29% of the mean size) in rev-vdW-DF2, 0.49 (43%) in r²SCAN+rVV10, 0.33 (29%) in optB88-vdW and 0.29 (25%) in RPBE. In rev-vdW-DF2, all of them were too strong. RPBE's error is mostly that of NH₃ and two alkanes, which it binds too weakly or not at all. In rev-vdW-DF2, 7 differences between them of over 0.2 eV (0.61 on average) were 25% off, and 100% had the right sign. So rev-vdW-DF2 missed our pass mark (0.2 eV and 25%, with differences under 50% off and 85% right in sign). Trends between faces are barely tested. No measured case had a halogen, a precursor or a large ligand, or was on Mo or a compound.", "In all 26 whole reactions that were checked against tabulated enthalpies (of metal halides, carbonyls and RuO₄), all four methods put the way from the gaseous precursor to the film too far uphill, by a mean 1.6 to 1.9 eV a molecule (47% to 57% of the mean size). Their spread doesn't show this error, and how it's shared among the steps is unknown.", "That check is of clean faces. Among spectators only two values were checked, water's binding among O on Ru and CO's barrier to burning among O on Rh (with 0.44 of a layer, against the measured 0.5), and the mean absolute error was 0.18 eV (20% of the mean size) in rev-vdW-DF2, 0.33 (37%) in r²SCAN+rVV10, 0.18 (21%) in optB88-vdW and 0.27 (30%) in RPBE. These are too few for a pass.", "A lower arrangement may exist. A fragment that is no step's reactant has seldom had such a start.", "Of 161 random states and tops on covered faces, a search twice as long from another seed found one lower by over 0.1 eV for 29 (18%), by 1.12 eV at most, and only a higher one for 25. It found one for 1 of the 2 that had none.", "In 14 random cases with no spin in the narrower cells, VASP's r²SCAN+rVV10 gave the saddles' heights over their two ends within 0.008 eV of this program's on average (1.0% of their mean size), and 0.04 eV at worst."], "search": "The learned potential PET-MAD relaxed 56 starts, and then 32 changes to the lowest. The starts brought the free molecule down onto the layer or into a hole in it, or took its poses from the clean face, so a lower form may lie behind a barrier. Another learned potential relaxed the lowest again. DFT relaxed 5 of the proposed structures.", "reaction": "Al(C2H5)3(g) → Al(C2H5)3*", "its_energy_eV": {"covered": {"rev-vdW-DF2": -1.25, "r²SCAN+rVV10": -1.38, "optB88-vdW": -1.41, "RPBE": 0.54, "range": "1.95 eV, 170% of their mean size (0.16 eV without RPBE)", "signs": "differ, but only by RPBE's"}, "clean": {"rev-vdW-DF2": -1.2, "r²SCAN+rVV10": -1.37, "optB88-vdW": -1.25, "RPBE": 0.16}}, "rise_from_the_clean_face_eV": {"rev-vdW-DF2": -0.05, "r²SCAN+rVV10": -0.01, "optB88-vdW": -0.16, "RPBE": 0.38, "range": "0.54 eV, 360% of their mean size (0.15 eV without RPBE)", "signs": "differ, but only by RPBE's"}, "entrance": "PET-MAD pressed the molecule through the layer onto the slab and lifted it off in several ways, and DFT relaxed only the highest point of the lowest one or two, with the height of its centre held and springs that keep its bonds from stretching far, which can raise it. A point whose layer then moved by over 0.8 Å is passed over, so the easiest way in may be lower. It lay 6.2 Å from the slab, and at -0.22 eV against the free molecule in rev-vdW-DF2. So no clear barrier over the gas was seen, but the potential may hide one further in. The layer moved by up to 0.3 Å in that relaxation, so a point further in may lie higher.", "in_rev-vdW-DF2": {"bonded": "Al to 1 Al and 1 Ni; C to 1 Al", "bonded_on_the_clean_face": "Al to 2 Al and 2 Ni; C to 1 Al", "bonds_to_the_slab_Å": {"Al1–Ni(s)": [2.42], "Al1–Al(s)": [2.84], "C9–Al(s)": [2.15]}, "own_bonds_Å": {"Al1–C2": 2.02, "C2–C5": 1.53, "Al1–C9": 2.4, "C9–C12": 1.53, "Al1–C16": 2.0, "C16–C19": 1.53}, "bader_charge_e": -0.2, "bader_charges_e": {"Al1": 2.09, "C2": -0.63, "C5": 0.03, "C9": -0.72, "C12": 0.03, "C16": -0.61, "C19": 0.02}, "work_function_eV": {"the_layer_alone": 3.7, "with_it": 3.8}, "wavenumbers_cm-1": "40 68 70 83 95 99 107 121 135 148 155 180 202 212 229 258 276 310 361 520 530 558 602 644 878 882 901 925 941 947 979 986 1004 1150 1163 1167 1185 1204 1209 1351 1353 1358 1384 1388 1395 1428 1429 1434 1437 1440 1446 2833 2872 2876 2884 2890 2898 2905 2908 2928 2940 2948 2957 2965 2975 3007", "to_the_nearest_spectators_Å": ["H18–H(l) 2.18", "H4–C(l) 2.97"], "structure_Å": "Al1 0.00 0.00 2.00; C2 0.03 -1.70 3.08; H3 0.53 -1.40 4.03; H4 0.74 -2.41 2.61; C5 -1.28 -2.42 3.39; H6 -1.80 -2.70 2.45; H7 -1.98 -1.78 3.95; H8 -1.14 -3.34 3.98; C9 -2.19 0.93 2.34; H10 -3.19 0.46 2.26; H11 -1.73 0.25 3.10; C12 -2.31 2.33 2.95; H13 -3.06 2.92 2.40; H14 -2.60 2.29 4.01; H15 -1.37 2.89 2.88; C16 0.96 1.41 3.04; H17 0.42 1.49 4.01; H18 0.88 2.40 2.55; C19 2.44 1.10 3.29; H20 2.93 1.86 3.93; H21 2.58 0.12 3.78; H22 3.00 1.07 2.34; Al(s) -1.97 0.96 0.20; Ni(s) 0.36 0.08 -0.38; H(l) 0.99 3.92 4.11; C(l) 3.16 -3.95 3.38"}, "notes": ["Some of the clean face's values are from a cell of another width."], "run_times": ["a search for a fragment's layers with the learned potential PET-MAD (224 atoms): 5,037 s on 16 vCPUs (AMD EPYC).", "anneals by molecular dynamics, and relaxations with a learned potential, and not DFT (140 atoms): 104 s on one shared H100.", "relaxations with a learned potential, and not DFT, 2 runs (140 to 162 atoms): 3 s each on one shared H100.", "rev-vdW-DF2 relaxation of a slab in our DFT code, 9 runs (140 to 162 atoms): 258 to 2,610 s each on 16 vCPUs (AMD EPYC, Intel Xeon).", "rev-vdW-DF2 single point on a slab in our DFT code, with a search for lower electronic states, 5 runs (140 to 162 atoms): 72 to 1,149 s each on 16 vCPUs (AMD EPYC, Intel Xeon).", "a search for a fragment's poses with the learned potential PET-MAD (134 atoms): 1,502 s on 16 vCPUs (AMD EPYC).", "a search for a fragment's poses among spectators with the learned potential PET-MAD (162 atoms): 2,066 s on 16 vCPUs (AMD EPYC).", "r²SCAN+rVV10 single point on a slab in our DFT code, with a search for lower electronic states, 4 runs (140 to 162 atoms): 328 to 796 s each on 16 vCPUs (AMD EPYC, Intel Xeon).", "optB88-vdW single point on a slab in our DFT code, with a search for lower electronic states, 4 runs (140 to 162 atoms): 90 to 279 s each on 16 vCPUs (AMD EPYC).", "RPBE single point on a slab in our DFT code, with a search for lower electronic states, 4 runs (140 to 162 atoms): 65 to 194 s each on 16 vCPUs (AMD EPYC, Intel Xeon).", "rev-vdW-DF2 force constants of an adsorbate by finite differences in our DFT code, 4 runs (162 atoms): 1,024 to 1,737 s each on 16 vCPUs (AMD EPYC).", "rev-vdW-DF2 relaxation with a molecule's height held in our DFT code, with the learned potential PET-MAD choosing the steps, 2 runs (162 atoms): 281 to 411 s each on 16 vCPUs (AMD EPYC).", "a run of our DFT code that needed more memory, 2 runs (140 to 162 atoms): 274 to 620 s each on 16 vCPUs (AMD EPYC, Intel Xeon).", "rev-vdW-DF2 single point on a slab in our DFT code, with a search for lower electronic states, 2 runs (140 to 162 atoms): 281 to 1,183 s each on 32 vCPUs (AMD EPYC, Intel Xeon)."]}